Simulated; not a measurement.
{"formula": "CsTi2OTe2", "space_group": "P4/mmm", "property": "band gap", "method": {"name": "HSE06, without phonons or spin–orbit coupling", "program": "dft", "known_error": "In our tests HSE06 left no gap in two magnets that are measured to have one of about 1 eV or more."}, "notes": ["The calculation keeps the crystal's symmetry, so it could miss a gap that needs orbitals or charges to order, or atoms to pair.", "The remaining notes are on the crystal's structure and ground state.", "r²SCAN+rVV10 can give a metal moments that are too large, or that the real one lacks, and can choose the wrong order."], "values": {"band_gap_eV": 0.0, "sizes_of_the_largest_moments_within_atomic_spheres_μB": {"Ti": 0.84}}, "structure": {"cell": {"a": 4.149, "c": 8.765}, "sites": [["Cs", "1a", 0, 0, 0], ["Ti", "2e", 0, 0.5, 0.5], ["O", "1b", 0, 0, 0.5], ["Te", "2h", 0.5, 0.5, 0.2755]], "relaxed_in": "r²SCAN+rVV10", "starting_structure": "a calculated one, made by putting other elements into a structure from the Materials Project or the Crystallography Open Database and relaxing it with the learned potential PET-OMat"}, "ground_state": {"method": "r²SCAN+rVV10", "program": "dft", "energy_above_hull_meV_per_atom": 0, "band_gap_eV": 0.0, "band_gap_with_spin_orbit_eV": 0.0, "magnetic_order": "antiferromagnetic"}, "notes_on_the_results": {"notes": ["The valence and conduction bands overlap, by at least 0.47 eV."]}, "run_times": {"this_property": ["HSE06 single point with band energies, 2 runs (24 atoms, 32 k-points, bands at 4 k-points, spin-polarised): 18 to 23 min each on 32 vCPUs.", "PBEsol+U single point, 2 runs (24 atoms, 4 k-points, spin-polarised): 8 to 9 s each on 4 vCPUs (Intel Xeon 6975P-C).", "PBEsol+U search for the lowest filling of the orbitals (24 atoms, 4 k-points, spin-polarised, light settings): 57 s on 4 vCPUs (AMD EPYC 9R45).", "Together these used 22 vCPU-hours."]}}